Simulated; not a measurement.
{"formula": "Ca3Au4Sn2", "space_group": "C2/m", "property": "orbital make-up of the electronic states", "method": {"name": "r²SCAN, with Löwdin's projections of the states", "program": "our DFT code", "known_error": "In our tests on 61 crystals, our DFT code and VASP agreed within 0.05 eV on a centre and 1 point on a share nine times in ten, but another choice of orbitals often changes a share by 10 to 60% of itself, and typically moves a centre by 0.1 eV, or by 0.3 for an early metal's d and 0.7 for a metal's p."}, "notes": ["Our DFT code projects the states on free atoms' orbitals, made orthogonal by Löwdin's method, and our own script averages over energy, so counts and shares are approximate.", "A shell's centre is the mean energy of the middle 80% of its filled states, over all its element's atoms, and its marks are the means around their 10% and 90% points. Its count includes its share of the bonds, so a formally empty shell has one too.", "Energies are from the Fermi level, and states are counted down to −12 eV, or −17 for Sn 5s and Sn 5p. A shell may have gaps between its marks, so its centre is a mean and needn't be a level. Weight in a distant band can pull a mark far out, and the centre too.", "Densities of states are of both spins, and are converged to about 5%, except beside narrow peaks and in dips. Those at the Fermi level are averaged over about 0.1 eV, so beside a steep edge they take in its tail.", "The rest of the states lies in shells that aren't named, such as most elements' outer s, or in no orbital, as between the atoms. Most metals' empty p shells aren't projected on, so their neighbours' counts and shares take in part of that weight.", "The empty d shell of Ca is projected on for the shares, and not for the counts.", "The d shell of Ca is wide enough to take in part of the neighbours' states, so its weight at the Fermi level can be too high.", "These states are calculated without spin–orbit coupling, which would split Au 5d and Sn 5p."], "values": {"filled_shells": {"Au 5d": {"electrons_per_atom": 9.7, "centre_eV": -4.7, "lower_mark_eV": -5.7, "upper_mark_eV": -3.5}, "Sn 5s": {"electrons_per_atom": 1.7, "centre_eV": -7.44, "lower_mark_eV": -9.4, "upper_mark_eV": -2.2}, "Sn 5p": {"electrons_per_atom": 3.5, "centre_eV": -2.7, "lower_mark_eV": -5.8, "upper_mark_eV": -0.4}}, "states_at_the_fermi_level_per_eV_per_atom": 0.39, "mean_states_per_eV_per_atom_in_ranges_from_the_fermi_level": {"−1.5 to 0 eV": 0.43, "−0.3 to 0 eV": 0.39, "0 to 0.3 eV": 0.44, "0 to 1.5 eV": 0.35}, "shares_at_the_fermi_level_percent": {"Sn 5p": 36, "Ca 3d": 30, "Au 5d": 9, "Sn 5s": 2, "the rest": 23}, "states_at_the_fermi_level_per_eV_per_atom_of_its_element": {"Ca 3d": 0.35, "Au 5d": 0.079, "Sn 5s": 0.035, "Sn 5p": 0.62}}, "structure": {"cell": {"a": 11.163, "b": 4.666, "c": 9.048, "beta": 115.48}, "sites": [["Ca", "2a", 0, 0, 0], ["Ca", "4i", 0.3567, 0, 0.3091], ["Au", "4i", 0.0824, 0, 0.4165], ["Au", "4i", 0.2792, 0, 0.9382], ["Sn", "4i", 0.3497, 0, 0.6829]], "relaxed_in": "r²SCAN", "starting_structure": "a calculated one from the Alexandria database"}, "ground_state": {"method": "r²SCAN", "program": "our DFT code", "energy_above_hull_meV_per_atom": 32, "magnetic_order": "none"}, "notes_on_the_results": {"notes": ["Within 1.5 eV of the Fermi level the density of states, per eV and atom and averaged over about 0.1 eV, is highest (0.52) at −0.95 eV. It stays above half of that from −2.33 to +0.72 eV, which reaches beyond those 1.5 eV. Within 1.5 eV of the Fermi level it is lowest (0.24) at +0.85 eV."]}, "run_times": {"this_property": ["Our DFT code, r²SCAN single point with density of states, 2 runs (9 atoms, 9×9×9 k-mesh, 16×16×16 k-mesh for the density of states): 86 to 89 s each on 16 vCPUs (AMD EPYC).", "Of these, the runs added for the analysis of the shells (methods run: r²SCAN) used 24 vCPU-minutes.", "Of these, the runs added for the analysis of the Fermi level (methods run: r²SCAN) used 23 vCPU-minutes.", "A calculation may also rest on runs that weren't added for it."]}}